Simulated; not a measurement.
{"formula": "RaAtF", "space_group": "P4/nmm", "property": "band gap", "method": {"name": "HSE06, without phonons or spin–orbit coupling, but for the values that name the coupling", "program": "dft", "known_error": "We have no test against measurement on compounds of At, and in our tests on ten ionic halides to which it gave 4 to 6 eV, HSE06 was 1.1 to 2.6 eV narrower than the measured band gap."}, "notes": ["The change that spin–orbit coupling makes to the gap is from HSE06 made self-consistent with it.", "The remaining notes are on the crystal's structure and ground state.", "Nearly all the compounds of At and Ra from which the hull is built are copies of like elements' compounds, so a missing competing phase is likelier than usual.", "Spin–orbit coupling, left out unless a result names it, is strong in At. In our r²SCAN tests it raised four astatides' formation energies by 0.2 eV per At atom, lowered KAtF₄'s by as much, and narrowed the astatides' gaps by up to 0.9 eV."], "structure": {"origin_choice": 2, "cell": {"a": 4.852, "c": 8.17}, "sites": [["Ra", "2c", 0.25, 0.25, 0.1632], ["At", "2c", 0.25, 0.25, 0.6523], ["F", "2a", 0.75, 0.25, 0]], "relaxed_in": "r²SCAN+rVV10", "starting_structure": "a guess, made by putting other elements into another crystal's structure, with its cell estimated from like compounds, by learned potentials and a fit to DFT's volumes"}, "values": {"band_gap_eV": 4.15, "gap_type": "direct", "valence_top_at": "Γ", "conduction_bottom_at": "Γ", "least_direct_gap_eV": 4.15, "band_gap_with_spin_orbit_eV": 3.16, "least_direct_gap_with_spin_orbit_eV": 3.16}, "ground_state": {"method": "r²SCAN+rVV10", "program": "dft", "energy_above_hull_meV_per_atom": 0, "band_gap_eV": 3.87, "band_gap_with_spin_orbit_eV": 2.98, "magnetic_order": "none"}, "run_times": {"this_property": ["HSE06 single point, 2 runs (6 atoms): 9 s (18 k-points) and 17 s (32 k-points) on 16 vCPUs (Intel Xeon).", "HSE06+SOC single point (6 atoms, 18 k-points): 66 s on 16 vCPUs (AMD EPYC).", "Together these used 25 vCPU-minutes."]}}